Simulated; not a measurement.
{"formula": "SrPd2Bi2", "space_group": "C2/m", "property": "electric field gradients and quadrupole couplings", "method": {"name": "r²SCAN+rVV10", "program": "our DFT code", "known_error": "In our tests on 74 crystals, 83 quadrupole couplings of various elements lay typically 10% from the measured ones, and within 25% four times in five, though small ones can be far off."}, "notes": ["The gradients are for atoms at rest. Vzz is the tensor's principal value of largest size. A coupling is the size of eQVzz/h, for the isotope's tabulated quadrupole moment Q (Stone, IAEA, INDC(NDS)-0833, 2021, and for Bi arXiv:2503.19488). The gradients are calculated with harder PAW data than usual, which can change the gradients at elements other than Bi by about a tenth.", "Spin–orbit coupling is left out, which can move the gradients at and beside Bi. In our tests it moved some heavy elements' by next to nothing, and Bi's in Bi₂Se₃ by over half.", "The gradient at Pd is what is left of large parts that cancel. In our repeats of gradients over 0.3 × 10²¹ V/m² that passed our other checks, our DFT code's and VASP's sizes differed by over a quarter at 3 of 36 sites of Pd and 12 of 55 of Pt."], "caution": "Some of these results are doubtful; see the notes after them.", "structure": {"cell": {"a": 6.525, "b": 7.103, "c": 6.255, "beta": 117.91}, "sites": [["Sr", "2a", 0, 0, 0], ["Pd", "4h", 0, 0.2019, 0.5], ["Bi", "4i", 0.3997, 0, 0.7204]], "relaxed_in": "r²SCAN+rVV10", "starting_structure": "a calculated one from the Alexandria database"}, "values": {"sites": {"Sr": {"Vzz_1e21_V_per_m2": -4.09, "asymmetry": 0.47, "isotope": "87Sr", "quadrupole_coupling_size_MHz": 30.2, "highest_NQR_line_MHz": 4.94}, "Pd": {"Vzz_1e21_V_per_m2": -3.31, "asymmetry": 0.34, "isotope": "105Pd", "quadrupole_coupling_size_MHz": 52.8, "highest_NQR_line_MHz": 15.5}, "Bi": {"Vzz_1e21_V_per_m2": 46.8, "asymmetry": 0.16, "Vzz_axis": "at 80° to its shortest bond (to Pd)", "isotope": "209Bi", "quadrupole_coupling_size_MHz": 478, "highest_NQR_line_MHz": 79.5}}}, "ground_state": {"method": "r²SCAN+rVV10", "program": "our DFT code", "energy_above_hull_meV_per_atom": 26, "magnetic_order": "none"}, "notes_on_the_results": {"notes": ["By Löwdin's projections, Bi's p orbital along the axis of Vzz holds 0.98 electrons, and the two across it 1.21 each on average. These counts move charge from anions to cations, so they compare only between sites with like neighbours, and to about 0.03 electron. In our tests such counts followed large changes of a gradient, but not always those of about 10%.", "At Sr and Pd, a coarser mesh of k-points may change the gradient by up to a quarter, or by 0.04 × 10²¹ V/m² where it is small.", "The remaining notes are on the crystal's structure and ground state.", "The crystal lies 26 meV per atom above another structure of this formula, one from the Materials Project in space group P2_1/m."]}, "run_times": {"this_property": ["Our DFT code, r²SCAN+rVV10 single point with electric field gradients, 2 runs (5 atoms, 800 eV cutoff): 31 s (1,440 k-points) and 83 s (3,757 k-points) on 16 vCPUs (Intel Xeon).", "Our DFT code, r²SCAN+rVV10 single point (5 atoms, 800 k-points): 16 s on 16 vCPUs (Intel Xeon).", "Together these used 35 vCPU-minutes."]}}